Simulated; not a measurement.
{"fragment": "CHNH2", "formula": "CH3N", "face": "hexagonal MoSi₂(10-11)", "about": "Part of a network of reactions for the thermal atomic layer deposition of MoSi2 on itself. The slab was cut from the crystal at rev-vdW-DF2's lattice (a = 4.612, c = 6.600 Å), and is 6.8 Å thick, with its lowest 45% of atoms held and Si outermost. In rev-vdW-DF2 it had the lowest surface energy, by only 0.7%, of 24 endings of 6 low-index faces that aren't polar, each in its smallest cell, at chemical potentials midway between those of the film's equilibria with its two neighbouring solids. In rev-vdW-DF2's tests of this slab with Cl, CO and an adatom, a finer k-mesh than the energies' moved an energy of adsorption by up to 0.02 eV (1.5%), a wider cell (where the site was the same) by 0.02 eV (1.3%), and more held layers by 0.03 eV (2.0%), where the percentages are of those energies' mean size. The solid MoSi2 of a cycle's reactions is the usual form, against which this one's static energy is +0.028 eV an atom in rev-vdW-DF2. The film is taken to be this form of the crystal, though it may grow in another, or be amorphous.", "method": "Plane-wave PAW DFT. rev-vdW-DF2 made the structures and vibrations, from starts that learned potentials proposed, and r²SCAN+rVV10, optB88-vdW and RPBE are single points on those structures. optB88-vdW is close kin to rev-vdW-DF2, so their agreement shows little, and RPBE has no dispersion, so it binds large fragments too weakly. A star marks what is adsorbed. Each fragment is alone in its cell on a clean face, where a film that grows is crowded and rough. Energies are electronic, with no zero-point energy unless they say so. The slab is Mo18Si42, with its lowest 27 atoms held, in a cell of 1.07 nm² by 22.5 Å, with a dipole correction. Its k-mesh is 2×2 shifted for structures and 3×3 for energies, which are extrapolated from a Gaussian smearing of 0.2 eV. Each energy had a search for lower electronic states. rev-vdW-DF2's also tested for a magnet, and the other methods have spin only where it found one. Free molecules and solids were relaxed in rev-vdW-DF2 too, in cells and meshes of their own, and each method has one cutoff for them and the slab. Atoms count as bonded within 1.22 times the sum of their covalent radii plus 0.1 Å, and hollows of different stacking aren't told apart. Wavenumbers are with the slab held still, so by the reduced mass the stretch of a bond to one of its atoms is too low, by up to about half where that atom is much the lighter.", "search": "The learned potential PET-MAD relaxed 40 starts, which were made by docking it at random sites. It then tried 16 changes to the lowest. Another learned potential relaxed 96 more starts. DFT relaxed 5 of the proposed structures.", "known_errors": ["Against 9 binding energies of H, O and small molecules on Ru, Rh and Ir, derived from measurements, the mean absolute error was 0.33 eV (29% of the mean size) in rev-vdW-DF2, 0.49 (43%) in r²SCAN+rVV10, 0.33 (29%) in optB88-vdW and 0.29 (25%) in RPBE. In rev-vdW-DF2, all of them were too strong. RPBE's error is mostly that of NH₃ and two alkanes, which it binds too weakly or not at all. In rev-vdW-DF2, 7 differences between them of over 0.2 eV (0.61 on average) were 25% off, and 100% had the right sign. So rev-vdW-DF2 missed our pass mark (0.2 eV and 25%, with differences under 50% off and 85% right in sign). Trends between faces are barely tested. No measured case had a halogen, a precursor or a large ligand, or was on Mo or a compound.", "A random 75 early fragments were searched again, about three times as hard and from another seed. In rev-vdW-DF2 that found a state over 0.1 eV lower (3% of a mean formation energy) in 6 of them, by at most 0.8 eV. The larger ones among them had had about 50 to 65 starts on PET-MAD, where later ones have 112."], "formation_energy_eV": {"reaction": "CH4(g) + NH3(g) → CHNH2* + 2 H2(g)", "rev-vdW-DF2": 0.84, "r²SCAN+rVV10": 0.91, "optB88-vdW": 0.86, "RPBE": 1.67, "range": "0.83 eV, 78% of their mean size (0.07 eV without RPBE)", "signs": "agree"}, "in_rev-vdW-DF2": {"bonded": "C to 1 Mo and 1 Si; N to 1 Si", "bonds_to_the_slab_Å": {"C1–Si(s)": [1.89], "C1–Mo(s)": [2.27], "N3–Si(s)": [1.92]}, "own_bonds_Å": {"C1–H2": 1.1, "C1–N3": 1.51, "N3–H4": 1.03, "N3–H5": 1.03}, "bader_charge_e": -1.1, "bader_charges_e": {"C1": -0.7, "H2": 0.04, "N3": -1.22, "H4": 0.38, "H5": 0.4}, "work_function_eV": {"clean": 5.07, "with_it": 4.29}, "d_band_centre_of_the_bonded_atoms_when_clean_eV": -0.1, "largest_move_of_a_slab_atom_Å": 0.33, "poses_and_their_eV_above_it_on_the_structures_mesh": [["C to 1 Mo and 1 Si; N to 1 Si", 0.0], ["C to 1 Mo and 1 Si; N to 1 Si", 0.12], ["C to 2 Si; N to 1 Si", 0.23], ["C to 2 Si", 0.27], ["C to 2 Si; N to 1 Si", 0.29]], "structure_Å": "C1 0.00 0.00 0.78; H2 -0.71 -0.04 1.62; N3 1.27 -0.74 1.14; H4 2.01 -0.16 1.57; H5 1.06 -1.53 1.78; Mo(s) -0.86 -0.70 -1.19; Si(s) 0.30 1.74 0.10; Si(s) 1.61 -1.41 -0.62"}, "run_times": ["a search for a fragment's poses with the learned potential PET-MAD (65 atoms): 173 s on 16 vCPUs (Intel Xeon).", "relaxations with a learned potential, and not DFT (65 atoms): 15 s on one shared H100.", "rev-vdW-DF2 relaxation of a slab, 6 runs (60 to 65 atoms): 35 to 196 s each on 16 vCPUs (AMD EPYC, Intel Xeon).", "rev-vdW-DF2 single point on a slab, with a search for lower electronic states, 3 runs (60 to 65 atoms): 17 to 288 s each on 16 vCPUs (AMD EPYC, Intel Xeon).", "r²SCAN+rVV10 single point on a slab, with a search for lower electronic states, 2 runs (60 to 65 atoms): 61 to 135 s each on 16 vCPUs (AMD EPYC, Intel Xeon).", "optB88-vdW single point on a slab, with a search for lower electronic states, 2 runs (60 to 65 atoms): 49 to 101 s each on 16 vCPUs (Intel Xeon).", "RPBE single point on a slab, with a search for lower electronic states, 2 runs (60 to 65 atoms): 22 to 34 s each on 16 vCPUs (AMD EPYC, Intel Xeon).", "rev-vdW-DF2 force constants of an adsorbate by finite differences in the DFT code (65 atoms): 281 s on 16 vCPUs (AMD EPYC)."]}